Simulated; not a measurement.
{"formula": "Li8Sb2Te", "space_group": "Immm", "property": "Mössbauer parameters", "of": {"nucleus": "121Sb"}, "method": {"name": "r²SCAN", "program": "dft", "known_error": "In our tests its isomer shifts missed 16 measured ones by 0.5 mm/s on average, and its quadrupole couplings missed 83 measured ones of various elements, three of them Sb's, by 10% in the median."}, "notes": ["The parameters are for atoms at rest. Velocities are for the γ ray of 37.13 keV. The coupling is eQVzz, for the ground level's tabulated quadrupole moment Q of −543 mb (Stone, IAEA, INDC(NDS)-0833, 2021).", "The isomer shift is against InSb, from the density at the nucleus by a straight line that is fitted to the measured shifts of 16 sites. In our tests that line put InSb itself at +0.47 mm/s, and not at zero. How well it ranks similar crystals hasn't been tested.", "Spin–orbit coupling is left out, which can move the gradients at and beside Sb and Te. In our tests it moved some heavy elements' by next to nothing, and Bi's in Bi₂Se₃ by over half.", "The remaining notes are on the crystal's structure and ground state.", "The gap in r²SCAN is typically 20 to 30% too narrow, by our tests.", "With spin–orbit coupling a gap in r²SCAN is usually too narrow, so it needn't be nearer the real one than the gap without."], "values": {"sites": {"Sb": {"isomer_shift_mm_per_s": 2.03, "quadrupole_coupling_mm_per_s": 1.85, "Vzz_1e21_V_per_m2": -4.22, "asymmetry": 0.79, "Vzz_axis": "along a"}}}, "structure": {"cell": {"a": 4.646, "b": 6.481, "c": 14.038}, "sites": [["Li", "4g", 0, 0.2785, 0], ["Li", "4i", 0, 0, 0.1846], ["Li", "8l", 0, 0.236, 0.3435], ["Sb", "4j", 0.5, 0, 0.324], ["Te", "2b", 0, 0.5, 0.5]], "relaxed_in": "r²SCAN", "starting_structure": "a calculated one from the Alexandria database"}, "ground_state": {"method": "r²SCAN", "program": "dft", "energy_above_hull_meV_per_atom": 23, "magnetic_order": "none"}, "notes_on_the_results": {"notes": ["By Löwdin's projections, Sb's valence shell holds 1.64 s and 4.93 p electrons, of which the p orbital along the axis of Vzz holds 1.66 electrons, and the two across it 1.64 each on average. These counts move charge from anions to cations, so they compare only between sites with like neighbours, and to about 0.03 electron. In our tests an imbalance of under 0.2 electron followed the gradient poorly. In a few test crystals an s electron was worth about −19 mm/s of shift, and a p electron +1."]}, "run_times": {"this_property": ["r²SCAN single point with electric field gradients (11 atoms, 200 k-points): 13 s on 4 vCPUs (Intel Xeon).", "r²SCAN single point (11 atoms, 200 k-points): 20 s on 4 vCPUs (Intel Xeon).", "Together these used 2.2 vCPU-minutes."]}}